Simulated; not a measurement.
{"formula": "BaGe6N8", "space_group": "Imm2", "property": "large polarons", "method": {"name": "r²SCAN, by Fröhlich's model and Feynman's solution of it, from the band masses, the Born charges and the vibrations at Γ", "program": "dft", "known_error": "In our tests on six simple semiconductors and halides, the electrons' coupling lay within 20% of the value that follows from measurements in five (listed by Devreese, arXiv:cond-mat/0004497) and was half of it in CuCl (whose measured phonon we took from memory), and holes, edges of d or f bands and compounds of Pb, Bi or Po weren't tested."}, "notes": ["Masses are in electron masses, at the polar phonons' energy from each band edge, and α is the Fröhlich coupling. The model leaves out short-range forces, which can trap a carrier whatever its α.", "Here k is in the reciprocal vectors of the cell that is given.", "The remaining notes are on the crystal's structure and ground state.", "The gap in r²SCAN is typically 20 to 30% too narrow, by our tests."], "caution": "Some of these results are doubtful; see the notes after them.", "values": {"electron_frohlich_coupling": null, "electron_polaron_binding_meV": null, "electron_polaron_mass_m_e": null, "hole_frohlich_coupling": 3.0, "hole_polaron_binding_meV": 147, "hole_polaron_mass_m_e": 3.5, "mean_longitudinal_polar_phonon_meV": 47}, "structure": {"cell": {"a": 8.325, "b": 9.773, "c": 5.105}, "sites": [["Ba", "2a", 0, 0, 0], ["Ge", "4d", 0, 0.3748, 0.4695], ["Ge", "8e", 0.2038, 0.3406, 0.9787], ["N", "4c", 0.2018, 0, 0.5572], ["N", "4d", 0, 0.3113, 0.1279], ["N", "8e", 0.185, 0.3061, 0.622]], "relaxed_in": "r²SCAN", "starting_structure": "a guess, made by putting other elements into another crystal's structure, and relaxing or resizing it with learned potentials"}, "ground_state": {"method": "r²SCAN", "program": "dft", "energy_above_hull_meV_per_atom": 0, "magnetic_order": "none"}, "notes_on_the_results": {"notes": ["ε∞ is 5.12 and ε₀ is 13.5, and 1/ε∞ − 1/ε₀, as a mean over directions, is 0.121. The longitudinal polar modes that screen most lie between 11 and 112 meV. One mean stands for them only roughly.", "Electrons, at a point near k = (0, 1, 0.22): the conductivity mass is 0.80, and α uses ⟨√m⟩² = 0.81. Summed over the polar modes, α is 2.05, and with a mean phonon of 47 meV the length √(ħ/2mω) is 10.1 Å. The polaron is bound by 98.3 meV, and its mass is 1.2. None of these numbers for the electrons counts as a value, since in r²SCAN another valley at a point near k = (0, 0.47, 0), or a flat stretch of the band, lies within 0.05 eV of their edge, and the model leaves that out.", "Holes, at the zone-boundary point k = (0.5, 0.5, 0): the conductivity mass is 1.4, and α uses ⟨√m⟩² = 1.8. Summed over the polar modes, α is 3.00, and with a mean phonon of 47 meV the length √(ħ/2mω) is 6.8 Å. The polaron is bound by 147 meV, and its mass is 3.5. With the band's anisotropy, the coupling is taken to add to the polaron's mass as α = 4.03 would in a round band. By direction and band, the masses run from about 0.60 to 4.5 or more, so one mass stands for them only roughly. Another valley at a point near k = (0, 0.5, 0.5), 0.06 eV further from the gap, is left out."]}, "run_times": {"this_property": ["r²SCAN DFPT Γ-point phonons, permittivity and Born charges with their ground state (15 atoms, 45 k-points, further k-points of its own for the field's response): 33 s on 16 vCPUs (AMD EPYC).", "r²SCAN single point with band energies, 2 runs (15 atoms, 45 k-points): 17 s (bands at 91 k-points) and 18 s (bands at 106 k-points) on 16 vCPUs (AMD EPYC).", "r²SCAN single point with band energies, 7 runs (15 atoms, 45 k-points): from 10 s (bands at 1 k-point) to 17 s (bands at 20 k-points) on 4 vCPUs (AMD EPYC), summing to 94 s.", "Together these used 24 vCPU-minutes."]}}